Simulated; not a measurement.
{"formula": "SrPd3Ag2", "space_group": "P6/mmm", "property": "orbital make-up of the electronic states", "method": {"name": "r²SCAN, with Löwdin's projections of the states", "program": "our DFT code", "known_error": "In our tests on 61 crystals, our DFT code and VASP agreed within 0.05 eV on a centre and 1 point on a share nine times in ten, but another choice of orbitals often changes a share by 10 to 60% of itself, and typically moves a centre by 0.1 eV, or by 0.3 for an early metal's d and 0.7 for a metal's p."}, "notes": ["Our DFT code projects the states on free atoms' orbitals, made orthogonal by Löwdin's method, and our own script averages over energy, so counts and shares are approximate.", "A shell's centre is the mean energy of the middle 80% of its filled states, over all its element's atoms, and its marks are the means around their 10% and 90% points. Its count includes its share of the bonds, so a formally empty shell has one too.", "Energies are from the Fermi level, and states are counted down to −12 eV. A shell may have gaps between its marks, so its centre is a mean and needn't be a level. Weight in a distant band can pull a mark far out, and the centre too.", "Densities of states are of both spins, and are converged to about 5%, except beside narrow peaks and in dips. Those at the Fermi level are averaged over about 0.1 eV, so beside a steep edge they take in its tail.", "The rest of the states lies in shells that aren't named, such as most elements' outer s, or in no orbital, as between the atoms. Most metals' empty p shells aren't projected on, so their neighbours' counts and shares take in part of that weight.", "The empty d shell of Sr is projected on for the shares, and not for the counts.", "The d shell of Sr is wide enough to take in part of the neighbours' states, so its weight at the Fermi level can be too high."], "structure": {"cell": {"a": 5.519, "c": 4.461}, "sites": [["Sr", "1a", 0, 0, 0], ["Pd", "3g", 0.5, 0, 0.5], ["Ag", "2c", "1/3", "2/3", 0]], "relaxed_in": "r²SCAN", "starting_structure": "a calculated one from the Open Quantum Materials Database"}, "values": {"filled_shells": {"Pd 4d": {"electrons_per_atom": 9.5, "centre_eV": -2.19, "lower_mark_eV": -4.2, "upper_mark_eV": -0.9}, "Ag 4d": {"electrons_per_atom": 9.9, "centre_eV": -4.7, "lower_mark_eV": -5.4, "upper_mark_eV": -2.7}}, "states_at_the_fermi_level_per_eV_per_atom": 0.35, "mean_states_per_eV_per_atom_in_ranges_from_the_fermi_level": {"−1.5 to 0 eV": 1.1, "−0.3 to 0 eV": 0.34, "0 to 0.3 eV": 0.32, "0 to 1.5 eV": 0.3}, "shares_at_the_fermi_level_percent": {"Pd 4d": 55, "Sr 4d": 8, "Ag 4d": 4, "the rest": 34}, "states_at_the_fermi_level_per_eV_per_atom_of_its_element": {"Sr 4d": 0.16, "Pd 4d": 0.38, "Ag 4d": 0.037}}, "ground_state": {"method": "r²SCAN", "program": "our DFT code", "energy_above_hull_meV_per_atom": 16, "magnetic_order": "none"}, "notes_on_the_results": {"notes": ["Within 1.5 eV of the Fermi level the density of states, per eV and atom and averaged over about 0.1 eV, is highest (1.91) at −1.30 eV. Within 1.5 eV of the Fermi level it is lowest (0.25) at +0.40 eV."]}, "run_times": {"this_property": ["Our DFT code, r²SCAN single point with density of states, 2 runs (6 atoms, 8×8×8 k-mesh, 2,940-point k-mesh for the density of states): 24 s each on 4 vCPUs (AMD EPYC).", "Of these, the runs added for the analysis of the shells (methods run: r²SCAN) used 96 vCPU-seconds.", "Of these, the runs added for the analysis of the Fermi level (methods run: r²SCAN) used 96 vCPU-seconds.", "A calculation may also rest on runs that weren't added for it."]}}